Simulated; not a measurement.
{"step": "AlH2(N(CH3)3)* → AlH2* + N(CH3)3*", "face": "θ-CuAl₂(001)", "about": "Part of a network of reactions for the thermal atomic layer deposition of CuAl2 on itself. The slab was cut from the crystal at rev-vdW-DF2's lattice (a = 6.044, c = 4.870 Å), and is 7.1 Å thick, with its lowest 55% of atoms held and Al outermost. In rev-vdW-DF2 it had the lowest surface energy of 29 endings of 9 low-index faces that aren't polar, each in its smallest cell, at chemical potentials midway between those of the film's equilibria with its two neighbouring solids. In rev-vdW-DF2's tests of this slab with Cl, CO and an adatom, a finer k-mesh than the energies' moved an energy of adsorption by up to 0.07 eV (5.8%), a wider cell (where the site was the same) by 0.02 eV (1.8%), and more held layers by 0.10 eV (8.0%), where the percentages are of those energies' mean size. The film is taken to be this form of the crystal, though it may grow in another, or be amorphous.", "method": "Plane-wave PAW DFT in our DFT code. rev-vdW-DF2 made the structures and vibrations, from starts that learned potentials proposed, and r²SCAN+rVV10, optB88-vdW and RPBE are single points on those structures. optB88-vdW is close kin to rev-vdW-DF2, so their agreement shows little, and RPBE has no dispersion, so it binds large fragments too weakly. A star marks what is adsorbed. Each fragment is alone in its cell on a clean face, where a film that grows is crowded and rough. Energies are electronic, with no zero-point energy unless they say so. The slab is Al64Cu24, with its lowest 48 atoms held, in a cell of 1.46 nm² by 30 Å, with a dipole correction. Its k-mesh is 3×3 for structures and 3×3 for energies, which are extrapolated from a Gaussian smearing of 0.2 eV. Each energy had a search for lower electronic states. rev-vdW-DF2's also tested for a magnet, and the other methods have spin only where it found one. Wavenumbers are with the slab held still, so by the reduced mass the stretch of a bond to one of its atoms is too low, by up to about half where that atom is much the lighter. Reactants and products are each at their lowest found, and apart, from runs that aren't among those timed here. Atoms count as bonded within 1.22 times the sum of their covalent radii plus 0.1 Å, and hollows of different stacking aren't told apart.", "search": "The learned potential PET-MAD began 18 scans and 40 guesses with the bonds half made, and refined the lowest, which it also tried at 24 other places. Another learned potential climbed from 32 copies of the lowest tops. DFT tried 3 of the lowest paths, and a lower one may exist. Moves between sites and conformers are taken to be faster than the step. One calculator jumped between all these structures, which is the likely cause of any warning on its trajectory's energy.", "known_errors": ["Against 15 barriers of small molecules on Ru, Rh, Ir and NiAl, derived from measurements (three are those of functionals that match molecular beams, one of them RPBE), the mean absolute error was 0.41 eV (46% of the mean size) in rev-vdW-DF2, 0.50 (55%) in r²SCAN+rVV10, 0.35 (39%) in optB88-vdW and 0.16 (18%) in RPBE. On average rev-vdW-DF2 put the 7 from the gas 0.56 eV (77%) too low, the 5 splittings on the surface 0.29 eV (31%) too low and the 3 recombinations 0.28 eV (22%) too high. In rev-vdW-DF2, 29 differences between them of over 0.2 eV (0.87 on average) were 58% off, and 86% had the right sign. So rev-vdW-DF2 missed our pass mark (0.2 eV and 25%, with differences under 50% off and 85% right in sign). RPBE met it. Trends between faces are barely tested. No measured case had a halogen, a precursor or a large ligand, or was on Mo or a silicide.", "In all 26 whole reactions that were checked against tabulated enthalpies (of metal halides, carbonyls and RuO₄), all four methods put the way from the gaseous precursor to the film too far uphill, by a mean 1.6 to 1.9 eV a molecule (47% to 57% of the mean size). Their spread doesn't show this error, and how it's shared among the steps is unknown.", "A random 162 steps were searched again on PET-MAD alone, about three times as hard and from another seed. In rev-vdW-DF2 its top was over 0.1 eV lower (about 14% of a typical barrier) in 24, and that much higher in 11. Only 10 of the lower ones were converged saddles that lead to the products, and those were at most 0.5 eV lower.", "As a test of the program alone, VASP made r²SCAN+rVV10 single points on the same structures for 1099 steps of smaller fragments without spin. Its barriers differed from our DFT code's by a mean 0.004 eV (0.6% of their mean size), and by at most 0.03."], "outcome": "The top is a saddle that was converged on DFT's forces, with a negative curvature along its mode. DFT relaxations from its two sides gave the structures before and after it. Those could stop at 0.05 eV/Å, so either may be a shelf and no true minimum.", "reaction_energy_eV": {"rev-vdW-DF2": 0.05, "r²SCAN+rVV10": 0.12, "optB88-vdW": 0.04, "RPBE": 0.23, "range": "0.19 eV, 173% of their mean size (0.08 eV without RPBE)", "signs": "agree"}, "in_rev-vdW-DF2": {"apart": {"AlH2(N(CH3)3)*": "Al to 4 Al and 1 Cu; H to 1 Al (×2)", "AlH2*": "Al to 4 Al and 1 Cu; H to 1 Al (×2)", "N(CH3)3*": "N to 1 Al"}, "along_the_path": {"before": {"eV_against_the_top_on_the_structures_mesh": -0.78, "parting_Al1–N6_Å": 2.12, "bonded": "Al to 4 Al and 1 Cu; H to 1 Al (×2)"}, "top": {"eV_against_the_top_on_the_structures_mesh": 0.0, "parting_Al1–N6_Å": 3.23, "bonded": "Al to 4 Al and 1 Cu; H to 1 Al"}, "after": {"eV_against_the_top_on_the_structures_mesh": -0.26, "parting_Al1–N6_Å": 3.78, "bonded": "Al to 4 Al and 1 Cu; N to 1 Al; H to 1 Al"}}, "at_the_top": {"bonds_to_the_slab_Å": {"Al1–Cu(s)": [2.46], "Al1–Al(s)": [2.7, 2.77, 2.77, 2.95], "H16–Al(s)": [1.76]}, "own_bonds_Å": {"C2–N6": 1.46, "N6–C7": 1.46, "N6–C11": 1.46, "Al1–H15": 1.59, "Al1–H16": 1.75}, "bader_charge_e": -0.06, "bader_charges_e": {"Al1": 1.49, "C2": 0.32, "N6": -0.97, "C7": 0.32, "C11": 0.32}, "work_function_eV": {"clean": 4.06, "with_it": 3.82}, "d_band_centre_of_the_bonded_atoms_when_clean_eV": -3.8, "largest_move_of_a_slab_atom_Å": 0.2, "wavenumbers_cm-1": "54i 43 53 67 86 122 131 187 253 261 284 294 361 389 415 419 457 524 812 1017 1019 1032 1076 1081 1168 1205 1248 1251 1263 1383 1387 1414 1421 1426 1431 1446 1450 1454 1827 2833 2840 2849 2944 2965 2971 2989 3015 3021", "structure_Å": "Al1 0.00 0.00 1.51; C2 -2.02 0.79 4.28; H3 -2.79 0.15 3.81; H4 -1.11 0.20 4.42; H5 -2.39 1.11 5.28; N6 -1.74 1.94 3.41; C7 -2.96 2.73 3.23; H8 -3.75 2.10 2.77; H9 -3.34 3.13 4.19; H10 -2.76 3.57 2.55; C11 -0.67 2.76 3.96; H12 -0.46 3.60 3.27; H13 -0.94 3.19 4.95; H14 0.24 2.16 4.07; H15 0.75 0.13 2.91; H16 -1.44 -0.97 1.76; Cu(s) 0.04 0.10 -0.94; Al(s) -2.15 -0.90 0.15; Al(s) -1.00 2.20 0.14; Al(s) 1.04 -2.09 0.03; Al(s) 2.28 1.05 -0.04"}}, "run_times": ["a search for a fragment's poses with the learned potential PET-MAD (104 atoms): 805 s on 16 vCPUs (AMD EPYC).", "a search for a step's saddles with the learned potential PET-MAD (104 atoms): 1,651 s on 16 vCPUs (AMD EPYC).", "rev-vdW-DF2 search for a saddle and its ends in our DFT code, with the learned potential PET-MAD choosing the steps, 2 runs (104 atoms): 1,304 to 6,320 s each on 16 vCPUs (AMD EPYC, Intel Xeon).", "rev-vdW-DF2 relaxation of a slab in our DFT code (88 atoms): 45 s on 16 vCPUs (AMD EPYC).", "rev-vdW-DF2 single point on a slab in our DFT code, with a search for lower electronic states, 3 runs (88 to 104 atoms): 56 to 507 s each on 16 vCPUs (AMD EPYC).", "r²SCAN+rVV10 single point on a slab in our DFT code, with a search for lower electronic states, 2 runs (88 to 104 atoms): 273 to 301 s each on 16 vCPUs (AMD EPYC).", "optB88-vdW single point on a slab in our DFT code, with a search for lower electronic states, 2 runs (88 to 104 atoms): 60 to 85 s each on 16 vCPUs (AMD EPYC).", "RPBE single point on a slab in our DFT code, with a search for lower electronic states, 2 runs (88 to 104 atoms): 50 to 71 s each on 16 vCPUs (AMD EPYC).", "searches for saddles and their ends with a learned potential, and not DFT (104 atoms): 24 s on one shared H100.", "rev-vdW-DF2 force constants of an adsorbate by finite differences in our DFT code, 3 runs (104 atoms): 1,120 to 2,091 s each on 16 vCPUs (AMD EPYC)."]}